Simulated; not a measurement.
{"formula": "Rb3Y3ThTe8", "space_group": "R-3m", "property": "Bader charges", "method": {"name": "r²SCAN+rVV10, with Bader's analysis of the density", "program": "our DFT code", "known_error": "In our tests on over 100 crystals, our DFT code's and VASP's mean charges of an element differed by 0.01 e in the median, and by about 0.3 e at most, in perchlorates, where our DFT code's match a calculation with all the electrons."}, "notes": ["Sites are numbered by element in the order of the structure's list, and are given only where an element's atoms differ by 0.05 e or more.", "A Bader charge is not an oxidation state: in a salt it's usually smaller, and in an alloy it also counts how the atoms share the space.", "Our own script averages the atoms' charges, and gives any maximum of the density on a bond between two like atoms of a non-metal or metalloid to those atoms.", "The values leave out spin–orbit coupling.", "The remaining notes are on the crystal's structure and ground state.", "The gap in r²SCAN+rVV10 is typically 20 to 30% too narrow, by our tests.", "With spin–orbit coupling a gap in r²SCAN+rVV10 is usually too narrow, so it needn't be nearer the real one than the gap without."], "structure": {"cell": {"a": 8.923, "c": 25.625}, "sites": [["Rb", "9d", 0.5, 0, 0.5], ["Y", "9e", 0.5, 0, 0], ["Th", "3a", 0, 0, 0], ["Te", "6c", 0, 0, 0.2663], ["Te", "18h", 0.1637, 0.8363, 0.5987]], "relaxed_in": "r²SCAN+rVV10", "starting_structure": "a calculated one from the Alexandria database"}, "values": {"mean_charges_e": {"Rb": 0.79, "Y": 1.88, "Th": 2.07, "Te": -1.26}, "charges_of_unlike_sites_e": {"Te1": -1.33, "Te2": -1.24}, "mean_basin_volumes_Å3": {"Rb": 30.2, "Y": 16.6, "Th": 24.0, "Te": 51.0}}, "ground_state": {"method": "r²SCAN+rVV10", "program": "our DFT code", "energy_above_hull_meV_per_atom": 8, "magnetic_order": "none"}, "notes_on_the_results": {"notes": ["The basins leave out 3% of the cell, where the density is under 0.001 electrons per bohr³."]}, "run_times": {"this_property": ["Our DFT code, r²SCAN+rVV10 single point with Bader charges (15 atoms, 108 k-points): 13 s on 16 vCPUs (AMD EPYC)."]}}